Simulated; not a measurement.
{"formula": "LaZnGe", "space_group": "P-6m2", "property": "orbital make-up of the electronic states", "method": {"name": "r²SCAN, with Löwdin's projections of the states", "program": "our DFT code", "known_error": "In our tests on 61 crystals, our DFT code and VASP agreed within 0.05 eV on a centre and 1 point on a share nine times in ten, but another choice of orbitals often changes a share by 10 to 60% of itself, and typically moves a centre by 0.1 eV, or by 0.3 for an early metal's d and 0.7 for a metal's p."}, "notes": ["Our DFT code projects the states on free atoms' orbitals, made orthogonal by Löwdin's method, and our own script averages over energy, so counts and shares are approximate.", "A shell's centre is the mean energy of the middle 80% of its filled states, over all its element's atoms, and its marks are the means around their 10% and 90% points. Its count includes its share of the bonds, so a formally empty shell has one too.", "In our tests against measurement (in arXiv:1505.05245 and arXiv:2007.11150), r²SCAN put the d states of Zn and Cd 1.6 to 3.2 eV too high.", "Energies are from the Fermi level, and states are counted down to −12 eV, or −17 for La 5d, Zn 3d, Ge 4s and Ge 4p. A shell may have gaps between its marks, so its centre is a mean and needn't be a level. Weight in a distant band can pull a mark far out, and the centre too.", "Densities of states are of both spins, and are converged to about 5%, except beside narrow peaks and in dips. Those at the Fermi level are averaged over about 0.1 eV, so beside a steep edge they take in its tail.", "The rest of the states lies in shells that aren't named, such as most elements' outer s, or in no orbital, as between the atoms. Most metals' empty p shells aren't projected on, so their neighbours' counts and shares take in part of that weight.", "The d shell of La is wide enough to take in part of the neighbours' states, so its weight in the filled states and at the Fermi level can be too high.", "The f shell of La is empty in the free atom, so its count is mixed in from other states, and its weight in the filled states and at the Fermi level depends much on the projection."], "caution": "The crystal's structure or ground state is in some doubt; see the notes after the results.", "values": {"filled_shells": {"La 5d": {"electrons_per_atom": 2.3, "centre_eV": -1.91, "lower_mark_eV": -7.1, "upper_mark_eV": -0.2}, "La 4f": {"electrons_per_atom": 0.1, "centre_eV": -1.72, "lower_mark_eV": -5.6, "upper_mark_eV": -0.2}, "Zn 3d": {"electrons_per_atom": 9.9, "centre_eV": -7.47, "lower_mark_eV": -7.8, "upper_mark_eV": -7.1}, "Ge 4s": {"electrons_per_atom": 1.5, "centre_eV": -8.65, "lower_mark_eV": -9.6, "upper_mark_eV": -4.7}, "Ge 4p": {"electrons_per_atom": 3.5, "centre_eV": -2.32, "lower_mark_eV": -5.3, "upper_mark_eV": -1.0}}, "states_at_the_fermi_level_per_eV_per_atom": 0.56, "mean_states_per_eV_per_atom_in_ranges_from_the_fermi_level": {"−1.5 to 0 eV": 0.61, "−0.3 to 0 eV": 0.78, "0 to 0.3 eV": 0.52, "0 to 1.5 eV": 0.41}, "shares_at_the_fermi_level_percent": {"La 5d": 75, "Ge 4p": 7, "La 4f": 4, "Zn 3d": 1, "the rest": 14}, "states_at_the_fermi_level_per_eV_per_atom_of_its_element": {"La 5d": 1.25, "La 4f": 0.066, "Zn 3d": 0.015, "Ge 4s": 0.006, "Ge 4p": 0.11}}, "structure": {"cell": {"a": 4.268, "c": 4.416}, "sites": [["La", "1a", 0, 0, 0], ["Zn", "1d", "1/3", "2/3", 0.5], ["Ge", "1f", "2/3", "1/3", 0.5]], "relaxed_in": "r²SCAN", "starting_structure": "a calculated one from the Alexandria database"}, "ground_state": {"method": "r²SCAN", "program": "our DFT code", "energy_above_hull_meV_per_atom": 12, "magnetic_order": "none"}, "notes_on_the_results": {"notes": ["Within 1.5 eV of the Fermi level the density of states, per eV and atom and averaged over about 0.1 eV, is highest (1.33) at the upper end of that range. Within 1.5 eV of the Fermi level it is lowest (0.072) at −0.60 eV.", "The remaining notes are on the crystal's structure and ground state.", "The crystal lies 12 meV per atom above another structure of this formula, one built by analogy with a form of PrZnGe, in space group P6_3/mmc."]}, "run_times": {"this_property": ["Our DFT code, r²SCAN single point with density of states (3 atoms, 800 k-points, 4,860-point k-mesh for the density of states): 39 s on 4 vCPUs (Intel Xeon)."]}}